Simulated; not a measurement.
{"formula": "Cu2Sn3Cl8", "space_group": "C2/m", "property": "orbital make-up of the electronic states", "method": {"name": "r²SCAN+rVV10, with Löwdin's projections of the states", "program": "our DFT code", "known_error": "In our tests on 61 crystals, our DFT code and VASP agreed within 0.05 eV on a centre and 1 point on a share nine times in ten, but another choice of orbitals often changes a share by 10 to 60% of itself, and typically moves a centre by 0.1 eV, or by 0.3 for an early metal's d and 0.7 for a metal's p."}, "notes": ["Our DFT code projects the states on free atoms' orbitals, made orthogonal by Löwdin's method, and our own script averages over energy, so counts and shares are approximate.", "A shell's centre is the mean energy of the middle 80% of its filled states, over all its element's atoms, and its marks are the means around their 10% and 90% points. Its count includes its share of the bonds, so a formally empty shell has one too.", "Energies are from the valence-band top, and states are counted down to −12 eV, or −17 for Sn 5s, Sn 5p and Cl 3p. A shell may have gaps between its marks, so its centre is a mean and needn't be a level. Weight in a distant band can pull a mark far out, and the centre too.", "The shares of the highest filled and the lowest empty state are means over any states that are degenerate with them. Those within 0.3 eV can differ, since a flatter band nearby can outweigh that state.", "The rest of the states lies in shells that aren't named, such as most elements' outer s, or in no orbital, as between the atoms. Most metals' empty p shells aren't projected on, so their neighbours' counts and shares take in part of that weight.", "These states are calculated without spin–orbit coupling, which would split Sn 5p.", "The remaining notes are on the crystal's structure and ground state.", "r²SCAN binds monovalent Cu in halides too weakly against divalent Cu and the metal, by 0.3 to 0.5 eV for each Cu atom in our tests against measurement. So it makes the real CuCl, CuBr and CuI unstable, and halides with less Cu too stable.", "r²SCAN+rVV10 puts Cu's and Ag's filled d levels too high, so such a compound's gap is typically 1 to 2 eV too narrow, and can close."], "caution": "The crystal's structure or ground state is in some doubt; see the notes after the results.", "values": {"filled_shells": {"Cu 3d": {"electrons_per_atom": 9.8, "centre_eV": -0.7, "lower_mark_eV": -2.8, "upper_mark_eV": -0.1}, "Sn 5s": {"electrons_per_atom": 2.0, "centre_eV": -5.47, "lower_mark_eV": -7.9, "upper_mark_eV": -1.1}, "Sn 5p": {"electrons_per_atom": 1.3, "centre_eV": null, "lower_mark_eV": null, "upper_mark_eV": -2.5}, "Cl 3p": {"electrons_per_atom": 5.5, "centre_eV": -3.79, "lower_mark_eV": -5.5, "upper_mark_eV": -1.7}}, "shares_within_0.3_eV_of_the_valence_band_top_percent": {"Cu 3d": 74, "Cl 3p": 20, "Sn 5s": 3, "Sn 5p": 1, "the rest": 2}, "shares_within_0.3_eV_of_the_conduction_band_bottom_percent": {"Sn 5p": 73, "Cl 3p": 7, "Cu 3d": 1, "the rest": 19}, "shares_of_the_highest_filled_state_percent": {"Cu 3d": 65, "Cl 3p": 27, "Sn 5s": 7, "the rest": 1}, "shares_of_the_lowest_empty_state_percent": {"Sn 5p": 75, "Cl 3p": 5, "Cu 3d": 1, "the rest": 20}}, "structure": {"cell": {"a": 12.292, "b": 8.35, "c": 7.127, "beta": 112.69}, "sites": [["Cu", "4i", 0.3781, 0, 0.9169], ["Sn", "2a", 0, 0, 0], ["Sn", "4h", 0, 0.2611, 0.5], ["Cl", "4i", 0.1344, 0, 0.7525], ["Cl", "4i", 0.368, 0, 0.2296], ["Cl", "8j", 0.1284, 0.2639, 0.242]], "relaxed_in": "r²SCAN+rVV10", "starting_structure": "a calculated one from the Alexandria database"}, "ground_state": {"method": "r²SCAN+rVV10", "program": "our DFT code", "energy_above_hull_meV_per_atom": 79, "magnetic_order": "none"}, "notes_on_the_results": {"notes": ["Part of Sn 5p lies far down, among the s bands, which pull its lower mark down to −16.0 eV, and can pull its centre too, which comes out at −5.92 eV, so neither is given as a value.", "The remaining notes are on the crystal's structure and ground state.", "The crystal's strongest bonds, judged by their lengths, formed layers before its relaxation, and now form a three-dimensional network."]}, "run_times": {"this_property": ["Our DFT code, r²SCAN+rVV10 single point with density of states (13 atoms, 4×4×4 k-mesh, 9×9×9 k-mesh for the density of states): 71 s on 16 vCPUs (Intel Xeon)."]}}